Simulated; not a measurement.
{"formula": "LaYIr2Ga4", "space_group": "Amm2", "property": "plasma frequency and Fermi velocity", "method": {"name": "r²SCAN", "program": "The DFT code and BoltzTraP2 26.3.1", "known_error": "In our tests on 28 metals, its plasma frequencies missed the measured ones by 13% in the median and were mostly too high, most of all in the magnets Fe and FeSn, at 1.7 and 2.6 times the measured."}, "notes": ["BoltzTraP2 interpolated the bands from 1576 irreducible k-points. The sums over the Fermi surface are at 300 K, without spin–orbit coupling. The plasma frequency is Drude's, unscreened. All electrons are taken to have one mean free path λ, which isn't calculated. Correlations that make electrons heavier are left out."], "structure": {"cell": {"a": 7.071, "b": 4.247, "c": 10.308}, "sites": [["La", "2a", 0, 0, 0], ["Y", "2b", 0.5, 0, 0.1449], ["Ir", "2a", 0, 0, 0.2777], ["Ir", "2b", 0.5, 0, 0.8612], ["Ga", "4c", 0.2012, 0, 0.7204], ["Ga", "4c", 0.3114, 0, 0.4221]], "relaxed_in": "r²SCAN", "starting_structure": "a calculated one from the Open Quantum Materials Database"}, "values": {"plasma_frequency_eV": 3.65, "rms_fermi_velocity_1e5_m_per_s": 3.9, "resistivity_times_mean_free_path_1e-16_ohm_m2": 16.3, "lowest_plasma_frequency_eV": 3.19, "highest_plasma_frequency_eV": 4.19, "resistivity_times_mean_free_path_along_best_axis_1e-16_ohm_m2": 13.4, "resistivity_times_mean_free_path_along_worst_axis_1e-16_ohm_m2": 19.1}, "ground_state": {"method": "r²SCAN", "program": "dft", "energy_above_hull_meV_per_atom": 63, "magnetic_order": "none"}, "notes_on_the_results": {"notes": ["The plasma frequency is 4.19 eV along b, 3.48 along a and 3.19 along c, with a root mean square of 3.65. On their own k-mesh, these sums have 0.65 states per eV and atom at the Fermi level.", "The resistivity times λ is 13.4 × 10⁻¹⁶ Ω m² along b, 17.3 along a and 19.1 along c, with a harmonic mean of 16.3."]}, "run_times": {"this_property": ["r²SCAN single point with band energies (8 atoms, 288 k-points, bands at 102 k-points): 30 s on 4 vCPUs (AMD EPYC).", "r²SCAN single point with band energies, 6 runs (8 atoms, 288 k-points): from 14 s (bands at 228 k-points) to 41 s (bands at 1,576 k-points) on 16 vCPUs (AMD EPYC), summing to 2.4 min.", "BoltzTraP2, band interpolation and Boltzmann transport, 4 runs (8 atoms, 5 bands): from 5 s (228 irreducible k-points) to 14 s (1,576 irreducible k-points) on 4 vCPUs (AMD EPYC), summing to 31 s.", "Together these used 42 vCPU-minutes."]}}